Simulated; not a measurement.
{"formula": "YGaO3", "space_group": "Pnma", "property": "point defect", "of": {"defect": "Cr on Ga's site"}, "method": {"name": "r²SCAN supercell at one k-point, searched from several starting structures in PBEsol, corrected for its size, and set against HSE06's band edges", "program": "VASP 6.6.1, with our DFT code for the band edges and the permittivity, and pydefect 0.10.1 for the correction", "known_error": "Twenty-nine levels of Ti to Cu, nearly all in tetrahedral semiconductors, were 0.2 eV from measured ones on average, but both in gaps of over 3.5 eV were 0.8 too high; formation energies were 0.5 eV off for Schottky and Frenkel pairs, nearly all in halides, and a like calculation of neutral oxygen vacancies was 0.8 eV off."}, "notes": ["Charges from +3 to −1 were calculated, in a supercell of 80 atoms whose images lie 10.5 Å apart. There, at one mean-value k-point, away from Γ, VASP relaxed 23 defect structures with PBEsol, and then, with r²SCAN, the best at each charge that the defect held. A relaxation stops, often at its first step in the second functional, once it is predicted to gain under 4 meV more in the first or 8 meV in the second, and that gain is counted. One that runs out of steps may have up to 50 meV left. The size correction (after Kumagai and Oba) uses a static permittivity of 17.5 to 19.9 by axis.", "Where Cr has a partly filled d or f shell, its levels are less sure, since r²SCAN misplaces such a shell.", "The remaining notes are on the crystal's structure and ground state.", "The gap in r²SCAN is typically 20 to 30% too narrow, by our tests."], "caution": "Some of these results are doubtful; see the notes after them.", "values": {"host_band_gap_eV": 5.82, "stable_charges": [3, 2, 1, 0, -1], "transition_levels": [{"charges": "+3/+2", "above_valence_band_eV": 0.91, "below_conduction_band_eV": 4.91}, {"charges": "+2/+1", "above_valence_band_eV": 1.35, "below_conduction_band_eV": 4.46}, {"charges": "+1/0", "above_valence_band_eV": 2.06, "below_conduction_band_eV": 3.75}, {"charges": "0/-1", "above_valence_band_eV": 5.63, "below_conduction_band_eV": 0.19}], "formation_energy_with_fermi_level_at_valence_band_top_eV": {"+3": -4.5, "+2": -3.6, "+1": -2.24, "0": -0.18, "-1": 5.46}, "formation_energy_with_fermi_level_in_mid_gap_eV": -0.18, "growth_for_these_energies": {"favours_the_defect": "most", "chemical_potentials_from_elements_at_0_K_eV": {"Cr": -0.91, "Ga": 0.0}, "in_equilibrium_with": ["the phases into which the crystal would decompose, in its place", "solid Y₂O₃ from the Materials Project", "solid Y₃Ga₃Cr₂O₁₂ from the Materials Project"]}, "unpaired_electrons": {"+3": 0, "+2": 1, "+1": 2, "0": 3, "-1": 4}, "capture_of_a_carrier": {"charge_before": 1, "captures": "electron", "zero_phonon_line_eV": 3.75, "relaxation_energy_eV": 0.86, "mean_phonon_energy_meV": 79, "huang_rhys_factor": 10.9, "classical_barrier_to_nonradiative_capture_eV": 2.45, "emission_peak_if_radiative_eV": 2.9, "emission_width_at_300_K_eV": 0.64}}, "structure": {"cell": {"a": 5.536, "b": 7.545, "c": 5.256}, "sites": [["Y", "4c", 0.0671, 0.25, 0.4821], ["Ga", "4a", 0, 0, 0], ["O", "4c", 0.4651, 0.25, 0.6057], ["O", "8d", 0.197, 0.5543, 0.6952]], "relaxed_in": "r²SCAN", "starting_structure": "a calculated one from the Materials Cloud three-dimensional crystals database, as copied in the data set Massive Atomic Diversity"}, "ground_state": {"method": "r²SCAN", "program": "our DFT code", "energy_above_hull_meV_per_atom": 31, "magnetic_order": "none"}, "notes_on_the_results": {"notes": ["Its formation energy is below zero at every Fermi level, so either the crystal takes up this defect in bulk, or a competing phase that would limit it isn't listed.", "Aligned by the mean electrostatic potential, HSE06's valence-band top lies 0.78 eV below r²SCAN's, and its conduction-band bottom 0.24 eV above r²SCAN's, whose gap is 4.80 eV with the supercell's settings. Unless it is said below, a deep level stays put while those edges move, so its depth changes by that edge's shift.", "At a charge of +3, it has 6 O at 1.82 to 1.87 Å, where Ga had 6 O at 1.98 to 2.01 Å. At a charge of +2, with one unpaired electron and 86% of the atoms' spin on one Cr, it has 6 O at 1.86 to 1.92 Å, where Ga had 6 O at 1.98 to 2.01 Å. At a charge of +1, with two unpaired electrons and 96% of the atoms' spin on one Cr, it has 6 O at 1.91 to 1.95 Å, where Ga had 6 O at 1.98 to 2.01 Å. At a charge of 0, with three unpaired electrons and 96% of the atoms' spin on one Cr, it has 6 O at 1.98 to 2.01 Å, where Ga had 6 O at 1.98 to 2.01 Å. At a charge of −1, with four unpaired electrons and 93% of the atoms' spin on one Cr, it has 6 O at 2.02 to 2.18 Å, where Ga had 6 O at 1.98 to 2.01 Å.", "These energies put the crystal 31 meV per atom above its competing phases of other formulas, so it is taken as level with them, which narrows the chemical potentials' range or fixes them.", "At a charge of +1 the defect can capture an electron from the conduction-band bottom, which frees 3.75 eV. The atoms then move, by 1.1 amu^½ Å in mass-weighted distance, and give 0.86 eV to phonons, so the emission peaks at 2.90 eV. Of that relaxation, 0.38 eV is the correction for the cell's size, mostly for the ions' polarisation beyond it. The motion and its forces are only those within the cell. By the forces that set off that motion, the phonons' mean energy is 79 meV, and so the Huang–Rhys factor is 11. That makes the band 0.61 eV wide at half its height in the cold, and 0.64 eV at 300 K. The two states' parabolas cross 2.5 eV up, which is the classical barrier to capture without light. Any error in HSE06's gap passes into these energies. Stiff modes rule the phonons' mean energy, so the Huang–Rhys factor is a lower bound. This isn't the light of a transition within Cr's own d or f shells, which wasn't calculated. In our tests in GaN, this method's emission peaks were 0.15 to 0.9 eV too low.", "O₂ is taken as no richer than at 1000 K and 1 bar, and all else is at 0 K. With the Fermi level less than 2.24 eV above the valence-band top, or less than 0.36 eV below the conduction-band bottom, its energy is below zero, so it would form until it had pushed the Fermi level back.", "The level (0/−1) lies inside r²SCAN's own conduction band, and would leave the gap if it moved with that edge to HSE06's. Only the nearest neighbours are listed, so longer bonds may be left out. HSE06 often makes so wide a gap too narrow, by a few tenths of an eV or, in the widest, by over 2 eV, so levels may lie further from one edge or both than is given, and one just inside the true gap may be missed. The edges' error also passes into the formation energies of charged states, and of those with a shallow or localised carrier."]}, "run_times": {"this_property": ["Our DFT code, r²SCAN single point (20 atoms, 54 k-points): 10 s on 4 vCPUs (AMD EPYC).", "Our DFT code, HSE06 single point with band energies (20 atoms, 24 k-points, bands at 2 k-points): 43 s on 16 vCPUs (AMD EPYC).", "Our DFT code, r²SCAN single point with band energies (20 atoms, 96 k-points, bands at 4 k-points): 16 s on 4 vCPUs (AMD EPYC).", "Our DFT code, r²SCAN DFPT Γ-point phonons, permittivity and Born charges with their ground state (20 atoms, 54 k-points, further k-points of its own for the field's response): 30 s on 16 vCPUs (AMD EPYC).", "pydefect, finite-size charge corrections, 25 runs: 2 to 3 s each on 4 vCPUs, summing to 59 s.", "Its runs, timed or not, include those on the perfect crystal, and any on an element, but not those behind its hull of competing phases."]}}